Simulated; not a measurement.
{"formula": "AgGaSeS", "space_group": "I2_12_12_1", "property": "large polarons", "method": {"name": "r²SCAN, by Fröhlich's model and Feynman's solution of it, from the band masses, the Born charges and the vibrations at Γ", "program": "dft", "known_error": "In our tests on six simple semiconductors and halides, the electrons' coupling lay within 20% of the value that follows from measurements in five (listed by Devreese, arXiv:cond-mat/0004497) and was half of it in CuCl (whose measured phonon we took from memory), and holes, edges of d or f bands and compounds of Pb, Bi or Po weren't tested."}, "notes": ["Spin–orbit coupling is left out. Where the edge is made of the p, d or f levels of Se, it can change a mass severalfold, and the other values change with the mass.", "Masses are in electron masses, at the polar phonons' energy from each band edge, and α is the Fröhlich coupling. The model leaves out short-range forces, which can trap a carrier whatever its α.", "The remaining notes are on the crystal's structure and ground state.", "r²SCAN puts Cu's and Ag's filled d levels too high, so such a compound's gap is typically 0.6 to 1.1 eV too narrow, and can close."], "caution": "Some of these results are doubtful; see the notes after them.", "structure": {"cell": {"a": 5.77, "b": 5.988, "c": 10.69}, "sites": [["Ag", "4c", 0, 0.25, 0.1057], ["Ga", "4c", 0, 0.25, 0.6228], ["Se", "4a", 0.2737, 0, 0.25], ["S", "4b", 0.25, 0.5466, 0]], "relaxed_in": "r²SCAN", "starting_structure": "a calculated one from the Open Quantum Materials Database"}, "values": {"electron_frohlich_coupling": null, "electron_polaron_binding_meV": null, "electron_polaron_mass_m_e": null, "hole_frohlich_coupling": null, "hole_polaron_binding_meV": null, "hole_polaron_mass_m_e": null, "mean_longitudinal_polar_phonon_meV": null}, "ground_state": {"method": "r²SCAN", "program": "dft", "energy_above_hull_meV_per_atom": 4, "magnetic_order": "none"}, "notes_on_the_results": {"notes": ["A polar vibration is so soft that the coupling depends on small errors in the forces. The lowest polar one lies at 15 cm⁻¹, and its kinetic energy is 75% Ag and 15% Se.", "ε∞ is 6.93 and ε₀ is 10.1, and 1/ε∞ − 1/ε₀, as a mean over directions, is 0.0448. The longitudinal polar modes that screen most lie between 11 and 45 meV. One mean stands for them only roughly. Of all this, only ε∞ counts as a value.", "Electrons, at Γ: the conductivity mass is 0.14, and α uses ⟨√m⟩² = 0.14. Summed over the polar modes, α is 0.43, and with a mean phonon of 25 meV the length √(ħ/2mω) is 32.4 Å. The polaron is bound by 10.9 meV, and its mass is 0.15. None of these numbers for the electrons counts as a value, since they rest on that soft vibration.", "Holes, at Γ: the conductivity mass is 0.50, and α uses ⟨√m⟩² = 0.68. Summed over the polar modes, α is 0.94, and with a mean phonon of 25 meV the length √(ħ/2mω) is 15.0 Å. The polaron is bound by 23.7 meV, and its mass is 0.63. With the band's anisotropy, the coupling is taken to add to the polaron's mass as α = 1.33 would in a round band. By direction and band, the masses run from about 0.17 to 1.4 or more, so one mass stands for them only roughly. Another valley, 0.12 eV further from the gap, is left out. None of these numbers for the holes counts as a value, since they rest on that soft vibration.", "The lowest vibration at Γ, at 15 cm⁻¹, is too near zero to tell whether the crystal would distort.", "With so narrow a calculated gap, ε∞ and a light band's mass can be far off, and the polarons' values with them."]}, "run_times": {"this_property": ["r²SCAN DFPT Γ-point phonons, permittivity and Born charges with their ground state (8 atoms, 128 k-points, 480-point k-mesh for the field's response in a reduced basis): 12 min on 16 vCPUs (Intel Xeon).", "r²SCAN single point with band energies, 4 runs (8 atoms, 72 k-points): from 16 s (bands at 17 k-points) to 35 s (bands at 56 k-points) on 4 vCPUs, summing to 85 s.", "Together these used 3.3 vCPU-hours."]}}